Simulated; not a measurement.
{"material": "amorphous Al₀.₆Ti₀.₄O₁.₂₄N₀.₃₁ on GaN", "family": "amorphous insulators on GaN and silicon carbide", "design": {"channel": "GaN", "host": "Al", "guest": "Ti", "share": 0.4, "nitrogen": 0.2}, "what": "one periodic stack of amorphous Al₀.₆Ti₀.₄O₁.₂₄N₀.₃₁ and GaN(0001), with two interfaces", "formula": "Al30Ga120Ti20H18N138O67", "method": "Quenched from the melt with the learned potential PET-MAD, and partly relaxed in r²SCAN with the channel's inner planes held. The barriers use this stack's line-up, HSE06 edges for the channel, and dielectric-dependent PBE0 edges for the vibrating glass. The channel is two mirrored halves, whose backs are capped with hydrogen and face each other across a gap.", "check_against_measurements": {"summary": "Barriers for holes were compared with 18 photoemission values from three groups, mostly of simple oxides on GaN. A change of insulator within one group's values was 0.63 eV off, against 1.03 eV for predicting no change, but among the metal oxides alone it was hardly better than predicting no change. Barriers for electrons failed the same check (1.6 eV off, no better than no change), and oxynitrides, the interface's own dipole and the other properties are unchecked.", "properties": {"barrier for holes": {"bar": "missed, with an error in a change of 0.63 eV, where 0.5 was allowed and predicting no change gives 1.03", "least_change_taken_as_resolved": "0.65 eV"}}, "failed": {"barrier for electrons": "an error in a change of 1.63 eV, against a bar of 0.50 and 1.60 for predicting no change"}}, "known_limit": "Against 12 measured cases on GaN and SiC, ten of this method's conduction edges were within about 0.8 eV, as often high as low. MgO's was about 3 eV too low, and that of an oxide of Al and Ti 1.5 eV too high. So a change in the barrier for electrons between insulators was no better than predicting none.", "caveats": ["By our own rule, a cell is partly crystallised if its cations' strongest Bragg peak is over half a perfect crystal's. Glassy ones have 0.15 to 0.4 of it, and some lie between.", "The hybrid's gaps of these glasses can miss those of real films by about 2 eV either way. Silica's is 9.9 eV against a measured 8.9 (Afanas'ev and Stesmans, 2000), and MgO's barriers on GaN are 2.3 eV for holes and 0.1 for electrons, against a measured 1.2 and 2.8 (Supardan and colleagues, 2019)."], "why_null": "On GaN, this method put the conduction edge about 3 eV too low for MgO, and 1.5 eV too high for an oxide of Al and Ti, so it gives no barrier for electrons for insulators like those.", "against_photoemission": "This very pair wasn't compared. In the check's Al₀.₆₄Ti₀.₃₆O₁.₆₈ on GaN, the insulator's conduction edge over the channel's valence edge is 1.55 eV above one group's measured value, and the barrier for holes is 0.66 eV above one group's measured value. Nitrogen moves the valence edge, and this design may miss by another amount.", "quench_ps": 14.4, "partly_crystallised": false, "strongest_bragg_peak_of_the_cations": 0.29, "barriers_ev": {"electrons": null, "holes": 0.358}, "r2scan_gap_at_one_k_point_ev": 1.766, "largest_force_left_ev_angstrom": 0.101, "structure_from_learned_potential": {"lattice_angstrom": [[9.567, 5.524, 0.0], [-9.567, 5.524, 0.0], [0.0, 0.0, 46.124]], "sites_fractional": [["Ga", 0.9949, 0.494, 0.6112], ["Ga", 0.1627, 0.8303, 0.6074], ["Ga", 0.0044, 0.0013, 0.6058], ["Ga", 0.1728, 0.3356, 0.608], ["Ga", 0.3351, 0.6748, 0.6113], ["Ga", 0.3373, 0.1672, 0.6057], ["Ga", 0.497, 0.4983, 0.6101], ["Ga", 0.6683, 0.8368, 0.6086], ["Ga", 0.5026, 0.0009, 0.6064], ["Ga", 0.6661, 0.3378, 0.6077], ["Ga", 0.8295, 0.6679, 0.6089], ["Ga", 0.8351, 0.1638, 0.6082], ["N", 0.1608, 0.6606, 0.596], ["N", 0.333, 0.9969, 0.5936], ["N", 0.1707, 0.1696, 0.5936], ["N", 0.3356, 0.5065, 0.596], ["N", 0.5024, 0.8347, 0.594], ["N", 0.5007, 0.336, 0.5936], ["N", 0.6618, 0.6652, 0.595], ["N", 0.8365, 0.0, 0.593], ["N", 0.6708, 0.1725, 0.5943], ["N", 0.8357, 0.5034, 0.5957], ["N", 0.9969, 0.8291, 0.5933], ["N", 0.0033, 0.3346, 0.5954], ["Ga", 0.1658, 0.665, 0.553], ["Ga", 0.3332, 0.9992, 0.5515], ["Ga", 0.1669, 0.1673, 0.5514], ["Ga", 0.3344, 0.5018, 0.5529], ["Ga", 0.5003, 0.8328, 0.5521], ["Ga", 0.5005, 0.3345, 0.5516], ["Ga", 0.6658, 0.6665, 0.5526], ["Ga", 0.8332, 0.9997, 0.5515], ["Ga", 0.6677, 0.1678, 0.552], ["Ga", 0.8347, 0.5011, 0.5526], ["Ga", 0.9992, 0.832, 0.5516], ["Ga", 0.0004, 0.3339, 0.5526], ["N", 0.0, 0.5, 0.5381], ["N", 0.1667, 0.8333, 0.5381], ["N", 0.0, 0.0, 0.5381], ["N", 0.1667, 0.3333, 0.5381], ["N", 0.3333, 0.6667, 0.5381], ["N", 0.3333, 0.1667, 0.5381], ["N", 0.5, 0.5, 0.5381], ["N", 0.6667, 0.8333, 0.5381], ["N", 0.5, 0.0, 0.5381], ["N", 0.6667, 0.3333, 0.5381], ["N", 0.8333, 0.6667, 0.5381], ["N", 0.8333, 0.1667, 0.5381], ["Ga", 0.0, 0.5, 0.4957], ["Ga", 0.1667, 0.8333, 0.4957], ["Ga", 0.0, 0.0, 0.4957], ["Ga", 0.1667, 0.3333, 0.4957], ["Ga", 0.3333, 0.6667, 0.4957], ["Ga", 0.3333, 0.1667, 0.4957], ["Ga", 0.5, 0.5, 0.4957], ["Ga", 0.6667, 0.8333, 0.4957], ["Ga", 0.5, 0.0, 0.4957], ["Ga", 0.6667, 0.3333, 0.4957], ["Ga", 0.8333, 0.6667, 0.4957], ["Ga", 0.8333, 0.1667, 0.4957], ["N", 0.1667, 0.6667, 0.4818], ["N", 0.3333, 1.0, 0.4818], ["N", 0.1667, 0.1667, 0.4818], ["N", 0.3333, 0.5, 0.4818], ["N", 0.5, 0.8333, 0.4818], ["N", 0.5, 0.3333, 0.4818], ["N", 0.6667, 0.6667, 0.4818], ["N", 0.8333, 1.0, 0.4818], ["N", 0.6667, 0.1667, 0.4818], ["N", 0.8333, 0.5, 0.4818], ["N", 0.0, 0.8333, 0.4818], ["N", 1.0, 0.3333, 0.4818], ["Ga", 0.1667, 0.6667, 0.4394], ["Ga", 0.3333, 1.0, 0.4394], ["Ga", 0.1667, 0.1667, 0.4394], ["Ga", 0.3333, 0.5, 0.4394], ["Ga", 0.5, 0.8333, 0.4394], ["Ga", 0.5, 0.3333, 0.4394], ["Ga", 0.6667, 0.6667, 0.4394], ["Ga", 0.8333, 1.0, 0.4394], ["Ga", 0.6667, 0.1667, 0.4394], ["Ga", 0.8333, 0.5, 0.4394], ["Ga", 0.0, 0.8333, 0.4394], ["Ga", 1.0, 0.3333, 0.4394], ["N", 0.0, 0.5, 0.4255], ["N", 0.1667, 0.8333, 0.4255], ["N", 0.0, 0.0, 0.4255], ["N", 0.1667, 0.3333, 0.4255], ["N", 0.3333, 0.6667, 0.4255], ["N", 0.3333, 0.1667, 0.4255], ["N", 0.5, 0.5, 0.4255], ["N", 0.6667, 0.8333, 0.4255], ["N", 0.5, 0.0, 0.4255], ["N", 0.6667, 0.3333, 0.4255], ["N", 0.8333, 0.6667, 0.4255], ["N", 0.8333, 0.1667, 0.4255], ["Ga", 0.0, 0.5, 0.3831], ["Ga", 0.1667, 0.8333, 0.3831], ["Ga", 0.0, 0.0, 0.3831], ["Ga", 0.1667, 0.3333, 0.3831], ["Ga", 0.3333, 0.6667, 0.3831], ["Ga", 0.3333, 0.1667, 0.3831], ["Ga", 0.5, 0.5, 0.3831], ["Ga", 0.6667, 0.8333, 0.3831], ["Ga", 0.5, 0.0, 0.3831], ["Ga", 0.6667, 0.3333, 0.3831], ["Ga", 0.8333, 0.6667, 0.3831], ["Ga", 0.8333, 0.1667, 0.3831], ["N", 0.1667, 0.6667, 0.3692], ["N", 0.3333, 1.0, 0.3692], ["N", 0.1667, 0.1667, 0.3692], ["N", 0.3333, 0.5, 0.3692], ["N", 0.5, 0.8333, 0.3692], ["N", 0.5, 0.3333, 0.3692], ["N", 0.6667, 0.6667, 0.3692], ["N", 0.8333, 1.0, 0.3692], ["N", 0.6667, 0.1667, 0.3692], ["N", 0.8333, 0.5, 0.3692], ["N", 0.0, 0.8333, 0.3692], ["N", 1.0, 0.3333, 0.3692], ["H", 0.3333, 1.0, 0.3471], ["H", 0.1667, 0.1667, 0.3471], ["H", 0.3333, 0.5, 0.3471], ["H", 0.5, 0.8333, 0.3471], ["H", 0.6667, 0.6667, 0.3471], ["H", 0.6667, 0.1667, 0.3471], ["H", 0.8333, 0.5, 0.3471], ["H", 0.0, 0.8333, 0.3471], ["H", 1.0, 0.3333, 0.3471], ["Ga", 0.9985, 0.5058, 0.9992], ["Ga", 0.1689, 0.8473, 0.9967], ["Ga", 0.0014, 0.011, 0.0014], ["Ga", 0.1685, 0.3406, 0.0004], ["Ga", 0.3313, 0.6692, 0.0016], ["Ga", 0.3355, 0.1705, 0.0002], ["Ga", 0.5122, 0.51, 0.9995], ["Ga", 0.666, 0.8362, 0.9987], ["Ga", 0.4987, 0.9962, 0.9988], ["Ga", 0.6643, 0.3376, 0.0026], ["Ga", 0.8376, 0.6732, 0.0024], ["Ga", 0.8303, 0.1754, 0.0012], ["N", 0.1656, 0.6754, 0.0127], ["N", 0.3356, 0.0032, 0.0137], ["N", 0.1698, 0.175, 0.0141], ["N", 0.3388, 0.5038, 0.0131], ["N", 0.5009, 0.8322, 0.0145], ["N", 0.4987, 0.3383, 0.0144], ["N", 0.6732, 0.6772, 0.015], ["N", 0.8305, 0.006, 0.0128], ["N", 0.6614, 0.1669, 0.0139], ["N", 0.8341, 0.5044, 0.015], ["N", 0.0043, 0.8447, 0.0141], ["N", 0.0008, 0.3402, 0.0144], ["Ga", 0.1662, 0.6684, 0.0556], ["Ga", 0.3334, 0.9996, 0.0558], ["Ga", 0.1677, 0.168, 0.0564], ["Ga", 0.3345, 0.5002, 0.056], ["Ga", 0.5007, 0.8334, 0.0564], ["Ga", 0.4993, 0.3339, 0.0565], ["Ga", 0.6673, 0.6682, 0.0567], ["Ga", 0.8323, 1.0, 0.056], ["Ga", 0.6653, 0.1657, 0.0564], ["Ga", 0.8341, 0.5006, 0.0569], ["Ga", 0.0018, 0.8352, 0.0563], ["Ga", 0.0004, 0.3345, 0.0565], ["N", 0.0, 0.5, 0.0702], ["N", 0.1667, 0.8333, 0.0702], ["N", 0.0, 0.0, 0.0702], ["N", 0.1667, 0.3333, 0.0702], ["N", 0.3333, 0.6667, 0.0702], ["N", 0.3333, 0.1667, 0.0702], ["N", 0.5, 0.5, 0.0702], ["N", 0.6667, 0.8333, 0.0702], ["N", 0.5, 0.0, 0.0702], ["N", 0.6667, 0.3333, 0.0702], ["N", 0.8333, 0.6667, 0.0702], ["N", 0.8333, 0.1667, 0.0702], ["Ga", 0.0, 0.5, 0.1126], ["Ga", 0.1667, 0.8333, 0.1126], ["Ga", 0.0, 0.0, 0.1126], ["Ga", 0.1667, 0.3333, 0.1126], ["Ga", 0.3333, 0.6667, 0.1126], ["Ga", 0.3333, 0.1667, 0.1126], ["Ga", 0.5, 0.5, 0.1126], ["Ga", 0.6667, 0.8333, 0.1126], ["Ga", 0.5, 0.0, 0.1126], ["Ga", 0.6667, 0.3333, 0.1126], ["Ga", 0.8333, 0.6667, 0.1126], ["Ga", 0.8333, 0.1667, 0.1126], ["N", 0.1667, 0.6667, 0.1265], ["N", 0.3333, 1.0, 0.1265], ["N", 0.1667, 0.1667, 0.1265], ["N", 0.3333, 0.5, 0.1265], ["N", 0.5, 0.8333, 0.1265], ["N", 0.5, 0.3333, 0.1265], ["N", 0.6667, 0.6667, 0.1265], ["N", 0.8333, 1.0, 0.1265], ["N", 0.6667, 0.1667, 0.1265], ["N", 0.8333, 0.5, 0.1265], ["N", 0.0, 0.8333, 0.1265], ["N", 1.0, 0.3333, 0.1265], ["Ga", 0.1667, 0.6667, 0.1689], ["Ga", 0.3333, 1.0, 0.1689], ["Ga", 0.1667, 0.1667, 0.1689], ["Ga", 0.3333, 0.5, 0.1689], ["Ga", 0.5, 0.8333, 0.1689], ["Ga", 0.5, 0.3333, 0.1689], ["Ga", 0.6667, 0.6667, 0.1689], ["Ga", 0.8333, 1.0, 0.1689], ["Ga", 0.6667, 0.1667, 0.1689], ["Ga", 0.8333, 0.5, 0.1689], ["Ga", 0.0, 0.8333, 0.1689], ["Ga", 1.0, 0.3333, 0.1689], ["N", 0.0, 0.5, 0.1828], ["N", 0.1667, 0.8333, 0.1828], ["N", 0.0, 0.0, 0.1828], ["N", 0.1667, 0.3333, 0.1828], ["N", 0.3333, 0.6667, 0.1828], ["N", 0.3333, 0.1667, 0.1828], ["N", 0.5, 0.5, 0.1828], ["N", 0.6667, 0.8333, 0.1828], ["N", 0.5, 0.0, 0.1828], ["N", 0.6667, 0.3333, 0.1828], ["N", 0.8333, 0.6667, 0.1828], ["N", 0.8333, 0.1667, 0.1828], ["Ga", 0.0, 0.5, 0.2252], ["Ga", 0.1667, 0.8333, 0.2252], ["Ga", 0.0, 0.0, 0.2252], ["Ga", 0.1667, 0.3333, 0.2252], ["Ga", 0.3333, 0.6667, 0.2252], ["Ga", 0.3333, 0.1667, 0.2252], ["Ga", 0.5, 0.5, 0.2252], ["Ga", 0.6667, 0.8333, 0.2252], ["Ga", 0.5, 0.0, 0.2252], ["Ga", 0.6667, 0.3333, 0.2252], ["Ga", 0.8333, 0.6667, 0.2252], ["Ga", 0.8333, 0.1667, 0.2252], ["N", 0.1667, 0.6667, 0.2391], ["N", 0.3333, 1.0, 0.2391], ["N", 0.1667, 0.1667, 0.2391], ["N", 0.3333, 0.5, 0.2391], ["N", 0.5, 0.8333, 0.2391], ["N", 0.5, 0.3333, 0.2391], ["N", 0.6667, 0.6667, 0.2391], ["N", 0.8333, 1.0, 0.2391], ["N", 0.6667, 0.1667, 0.2391], ["N", 0.8333, 0.5, 0.2391], ["N", 0.0, 0.8333, 0.2391], ["N", 1.0, 0.3333, 0.2391], ["H", 0.3333, 1.0, 0.2612], ["H", 0.1667, 0.1667, 0.2612], ["H", 0.3333, 0.5, 0.2612], ["H", 0.5, 0.8333, 0.2612], ["H", 0.6667, 0.6667, 0.2612], ["H", 0.6667, 0.1667, 0.2612], ["H", 0.8333, 0.5, 0.2612], ["H", 0.0, 0.8333, 0.2612], ["H", 1.0, 0.3333, 0.2612], ["N", 0.1535, 0.5184, 0.9037], ["N", 0.6197, 0.1093, 0.8628], ["O", 0.4681, 0.6404, 0.9137], ["N", 0.4795, 0.9339, 0.9597], ["O", 0.6634, 0.3721, 0.6478], ["O", 0.0552, 0.0887, 0.7439], ["O", 0.4614, 0.3707, 0.9171], ["Al", 0.1915, 0.0092, 0.6633], ["Al", 0.1509, 0.5028, 0.9433], ["N", 0.7995, 0.6632, 0.7473], ["Al", 0.0078, 0.6825, 0.9439], ["O", 0.8222, 0.0584, 0.8207], ["Al", 0.7414, 0.722, 0.9422], ["O", 0.7428, 0.3738, 0.9116], ["N", 0.9727, 0.5132, 0.7447], ["N", 0.8519, 0.1535, 0.6487], ["Al", 0.4214, 0.4835, 0.8954], ["O", 0.2479, 0.036, 0.7934], ["O", 0.0509, 0.0811, 0.7959], ["Ti", 0.6589, 0.5632, 0.8406], ["Al", 0.6545, 0.5246, 0.6697], ["Al", 0.7911, 0.3769, 0.6726], ["Al", 0.2728, 0.8018, 0.6699], ["Al", 0.6873, 0.8751, 0.8097], ["O", 0.704, 0.8717, 0.6478], ["Ti", 0.6133, 0.9431, 0.7441], ["O", 0.5681, 0.867, 0.8379], ["Ti", 0.1593, 0.6614, 0.7355], ["N", 0.0698, 0.026, 0.8536], ["O", 0.6019, 0.9343, 0.704], ["O", 0.3415, 0.1587, 0.6458], ["O", 0.3281, 0.1318, 0.7409], ["N", 0.892, 0.9034, 0.6977], ["O", 0.1657, 0.8457, 0.6475], ["Al", 0.7846, 0.1045, 0.8562], ["Ti", 0.3589, 0.9536, 0.9363], ["Al", 0.6204, 0.4368, 0.938], ["Ti", 0.9076, 0.9033, 0.8781], ["Al", 0.8051, 0.5047, 0.735], ["O", 0.1838, 0.1333, 0.6879], ["O", 0.2918, 0.8155, 0.8561], ["O", 0.8675, 0.6959, 0.9624], ["Ti", 0.4506, 0.334, 0.7375], ["Al", 0.0229, 0.081, 0.7063], ["N", 0.0112, 0.6731, 0.9036], ["Al", 0.8207, 0.3476, 0.9443], ["Al", 0.0753, 0.9708, 0.9371], ["O", 0.3109, 0.6342, 0.9608], ["Al", 0.1666, 0.7274, 0.822], ["N", 0.1523, 0.8625, 0.9542], ["N", 0.9927, 0.5109, 0.957], ["O", 0.7959, 0.6763, 0.6491], ["O", 0.3475, 0.8505, 0.804], ["Al", 0.3855, 0.0022, 0.7833], ["Ti", 0.4574, 0.5965, 0.7231], ["Al", 0.2014, 0.128, 0.7673], ["O", 0.5531, 0.8347, 0.7816], ["O", 0.34, 0.8033, 0.9138], ["O", 0.9067, 0.8687, 0.9191], ["O", 0.0639, 0.5834, 0.849], ["Ti", 0.8298, 0.5744, 0.8885], ["N", 0.4647, 0.1186, 0.9135], ["O", 0.1585, 0.6107, 0.7922], ["O", 0.5137, 0.5292, 0.7527], ["Ti", 0.6878, 0.6928, 0.7705], ["O", 0.9551, 0.4395, 0.6533], ["Al", 0.3547, 0.1934, 0.9249], ["O", 0.5319, 0.0263, 0.6461], ["O", 0.8106, 0.8816, 0.7814], ["O", 0.8441, 0.4032, 0.8035], ["Ti", 0.5008, 0.1553, 0.673], ["O", 0.3229, 0.3063, 0.7718], ["Al", 0.3637, 0.6928, 0.7853], ["O", 0.3325, 0.1521, 0.9612], ["O", 0.7985, 0.9741, 0.8763], ["Ti", 0.0284, 0.2194, 0.8205], ["Ti", 0.3301, 0.322, 0.6757], ["Al", 0.3331, 0.9842, 0.7265], ["O", 0.6781, 0.7009, 0.8149], ["O", 0.531, 0.1363, 0.8032], ["O", 0.5875, 0.5404, 0.9629], ["O", 0.2305, 0.2908, 0.8291], ["O", 0.8425, 0.2075, 0.9604], ["O", 0.4028, 0.2025, 0.8637], ["Al", 0.0772, 0.3465, 0.8861], ["Ti", 0.6769, 0.0346, 0.6699], ["O", 0.9995, 0.2276, 0.6995], ["Ti", 0.4689, 0.9461, 0.8413], ["O", 0.1826, 0.3327, 0.6491], ["O", 0.7841, 0.0765, 0.7536], ["O", 0.0242, 0.3113, 0.7899], ["O", 0.0558, 0.794, 0.8188], ["Al", 0.0945, 0.963, 0.8169], ["O", 0.2452, 0.3479, 0.885], ["N", 0.3458, 0.4167, 0.7096], ["O", 0.3365, 0.6563, 0.7452], ["O", 0.9719, 0.2199, 0.9107], ["O", 0.4843, 0.4652, 0.6505], ["O", 0.0106, 0.0548, 0.9611], ["O", 0.3424, 0.723, 0.6487], ["O", 0.8147, 0.7161, 0.8656], ["O", 0.6542, 0.8101, 0.9573], ["Al", 0.9868, 0.1918, 0.9461], ["O", 0.4785, 0.2963, 0.6953], ["O", 0.7126, 0.5913, 0.916], ["O", 0.5489, 0.4187, 0.8105], ["N", 0.7507, 0.4489, 0.8563], ["O", 0.1385, 0.3474, 0.9598], ["O", 0.1857, 0.0936, 0.9103], ["O", 0.6777, 0.3478, 0.9627], ["O", 0.1805, 0.6808, 0.6977], ["Al", 0.7657, 0.7549, 0.7164], ["Ti", 0.5755, 0.2263, 0.8827], ["Ti", 0.6393, 0.3236, 0.7935], ["Al", 0.8498, 0.8572, 0.6604], ["Al", 0.8995, 0.4265, 0.8415], ["Ti", 0.2362, 0.1906, 0.8644], ["O", 0.0198, 0.9749, 0.6449], ["N", 0.3402, 0.9852, 0.6876], ["Al", 0.3732, 0.4079, 0.804], ["Ti", 0.1649, 0.6713, 0.8854], ["O", 0.4711, 0.9985, 0.75], ["O", 0.7754, 0.4959, 0.6959], ["Ti", 0.461, 0.7653, 0.9378], ["O", 0.2032, 0.839, 0.7456], ["O", 0.3822, 0.5656, 0.803], ["N", 0.6274, 0.3599, 0.7547], ["N", 0.6767, 0.1963, 0.6865], ["O", 0.641, 0.7786, 0.7376], ["Al", 0.9985, 0.4573, 0.7801], ["N", 0.9539, 0.2894, 0.853], ["Al", 0.9166, 0.0497, 0.7683], ["O", 0.5193, 0.5232, 0.8634], ["O", 0.6191, 0.6232, 0.6964], ["Ti", 0.0076, 0.2968, 0.665]]}, "structure_after_r2scan": {"lattice_angstrom": [[9.567, 5.524, 0.0], [-9.567, 5.524, 0.0], [0.0, 0.0, 46.124]], "sites_fractional": [["Ga", 0.994, 0.4914, 0.6111], ["Ga", 0.1622, 0.8279, 0.6074], ["Ga", 0.0036, 0.9992, 0.6059], ["Ga", 0.1722, 0.3336, 0.6079], ["Ga", 0.3348, 0.6729, 0.6109], ["Ga", 0.3366, 0.1647, 0.606], ["Ga", 0.4965, 0.4961, 0.6101], ["Ga", 0.6676, 0.8346, 0.6084], ["Ga", 0.5026, 0.9991, 0.6066], ["Ga", 0.6654, 0.336, 0.6076], ["Ga", 0.8295, 0.6661, 0.6088], ["Ga", 0.8351, 0.1613, 0.6083], ["N", 0.1603, 0.6587, 0.5958], ["N", 0.333, 0.995, 0.5937], ["N", 0.1704, 0.1674, 0.5937], ["N", 0.3353, 0.5045, 0.5959], ["N", 0.5023, 0.8335, 0.594], ["N", 0.4998, 0.3336, 0.5936], ["N", 0.6615, 0.6631, 0.595], ["N", 0.8361, 0.9979, 0.5929], ["N", 0.6707, 0.1707, 0.5944], ["N", 0.8351, 0.5015, 0.5955], ["N", 0.9968, 0.8275, 0.5933], ["N", 0.0029, 0.3326, 0.5952], ["Ga", 0.1656, 0.6647, 0.553], ["Ga", 0.3333, 0.999, 0.5517], ["Ga", 0.1669, 0.1671, 0.5515], ["Ga", 0.3344, 0.5016, 0.553], ["Ga", 0.5003, 0.8328, 0.5521], ["Ga", 0.5003, 0.3342, 0.5517], ["Ga", 0.6657, 0.6662, 0.5526], ["Ga", 0.8332, 0.9996, 0.5515], ["Ga", 0.6676, 0.1676, 0.5521], ["Ga", 0.8347, 0.501, 0.5526], ["Ga", 0.9992, 0.8319, 0.5516], ["Ga", 0.0004, 0.3337, 0.5526], ["N", 0.0, 0.5, 0.5381], ["N", 0.1667, 0.8333, 0.5381], ["N", 0.0, 0.0, 0.5381], ["N", 0.1667, 0.3333, 0.5381], ["N", 0.3333, 0.6667, 0.5381], ["N", 0.3333, 0.1667, 0.5381], ["N", 0.5, 0.5, 0.5381], ["N", 0.6667, 0.8333, 0.5381], ["N", 0.5, 0.0, 0.5381], ["N", 0.6667, 0.3333, 0.5381], ["N", 0.8333, 0.6667, 0.5381], ["N", 0.8333, 0.1667, 0.5381], ["Ga", 0.0, 0.5, 0.4957], ["Ga", 0.1667, 0.8333, 0.4957], ["Ga", 0.0, 0.0, 0.4957], ["Ga", 0.1667, 0.3333, 0.4957], ["Ga", 0.3333, 0.6667, 0.4957], ["Ga", 0.3333, 0.1667, 0.4957], ["Ga", 0.5, 0.5, 0.4957], ["Ga", 0.6667, 0.8333, 0.4957], ["Ga", 0.5, 0.0, 0.4957], ["Ga", 0.6667, 0.3333, 0.4957], ["Ga", 0.8333, 0.6667, 0.4957], ["Ga", 0.8333, 0.1667, 0.4957], ["N", 0.1667, 0.6667, 0.4818], ["N", 0.3333, 1.0, 0.4818], ["N", 0.1667, 0.1667, 0.4818], ["N", 0.3333, 0.5, 0.4818], ["N", 0.5, 0.8333, 0.4818], ["N", 0.5, 0.3333, 0.4818], ["N", 0.6667, 0.6667, 0.4818], ["N", 0.8333, 1.0, 0.4818], ["N", 0.6667, 0.1667, 0.4818], ["N", 0.8333, 0.5, 0.4818], ["N", 0.0, 0.8333, 0.4818], ["N", 1.0, 0.3333, 0.4818], ["Ga", 0.1667, 0.6667, 0.4394], ["Ga", 0.3333, 1.0, 0.4394], ["Ga", 0.1667, 0.1667, 0.4394], ["Ga", 0.3333, 0.5, 0.4394], ["Ga", 0.5, 0.8333, 0.4394], ["Ga", 0.5, 0.3333, 0.4394], ["Ga", 0.6667, 0.6667, 0.4394], ["Ga", 0.8333, 1.0, 0.4394], ["Ga", 0.6667, 0.1667, 0.4394], ["Ga", 0.8333, 0.5, 0.4394], ["Ga", 0.0, 0.8333, 0.4394], ["Ga", 1.0, 0.3333, 0.4394], ["N", 0.0, 0.5, 0.4255], ["N", 0.1667, 0.8333, 0.4255], ["N", 0.0, 0.0, 0.4255], ["N", 0.1667, 0.3333, 0.4255], ["N", 0.3333, 0.6667, 0.4255], ["N", 0.3333, 0.1667, 0.4255], ["N", 0.5, 0.5, 0.4255], ["N", 0.6667, 0.8333, 0.4255], ["N", 0.5, 0.0, 0.4255], ["N", 0.6667, 0.3333, 0.4255], ["N", 0.8333, 0.6667, 0.4255], ["N", 0.8333, 0.1667, 0.4255], ["Ga", 0.0, 0.5, 0.3831], ["Ga", 0.1667, 0.8333, 0.3831], ["Ga", 0.0, 0.0, 0.3831], ["Ga", 0.1667, 0.3333, 0.3831], ["Ga", 0.3333, 0.6667, 0.3831], ["Ga", 0.3333, 0.1667, 0.3831], ["Ga", 0.5, 0.5, 0.3831], ["Ga", 0.6667, 0.8333, 0.3831], ["Ga", 0.5, 0.0, 0.3831], ["Ga", 0.6667, 0.3333, 0.3831], ["Ga", 0.8333, 0.6667, 0.3831], ["Ga", 0.8333, 0.1667, 0.3831], ["N", 0.1667, 0.6667, 0.3692], ["N", 0.3333, 1.0, 0.3692], ["N", 0.1667, 0.1667, 0.3692], ["N", 0.3333, 0.5, 0.3692], ["N", 0.5, 0.8333, 0.3692], ["N", 0.5, 0.3333, 0.3692], ["N", 0.6667, 0.6667, 0.3692], ["N", 0.8333, 1.0, 0.3692], ["N", 0.6667, 0.1667, 0.3692], ["N", 0.8333, 0.5, 0.3692], ["N", 0.0, 0.8333, 0.3692], ["N", 1.0, 0.3333, 0.3692], ["H", 0.3333, 1.0, 0.3471], ["H", 0.1667, 0.1667, 0.3471], ["H", 0.3333, 0.5, 0.3471], ["H", 0.5, 0.8333, 0.3471], ["H", 0.6667, 0.6667, 0.3471], ["H", 0.6667, 0.1667, 0.3471], ["H", 0.8333, 0.5, 0.3471], ["H", 0.0, 0.8333, 0.3471], ["H", 1.0, 0.3333, 0.3471], ["Ga", 0.9968, 0.502, 0.9993], ["Ga", 0.1667, 0.8437, 0.9967], ["Ga", 0.9997, 0.0071, 0.0013], ["Ga", 0.1669, 0.3369, 0.0003], ["Ga", 0.3299, 0.6661, 0.0014], ["Ga", 0.3345, 0.1669, 1.0], ["Ga", 0.5102, 0.5064, 0.9994], ["Ga", 0.664, 0.8326, 0.9985], ["Ga", 0.4967, 0.9929, 0.9984], ["Ga", 0.6628, 0.3348, 0.0025], ["Ga", 0.836, 0.67, 0.0024], ["Ga", 0.8292, 0.1725, 0.001], ["N", 0.1643, 0.6722, 0.0127], ["N", 0.334, 0.9997, 0.0136], ["N", 0.1688, 0.1716, 0.0138], ["N", 0.3372, 0.5006, 0.0131], ["N", 0.4995, 0.8291, 0.0143], ["N", 0.4974, 0.3353, 0.0144], ["N", 0.6715, 0.6739, 0.0149], ["N", 0.829, 0.0031, 0.0127], ["N", 0.6603, 0.1641, 0.0137], ["N", 0.8327, 0.5014, 0.015], ["N", 0.0025, 0.8415, 0.0141], ["N", 0.9997, 0.337, 0.0145], ["Ga", 0.166, 0.6681, 0.0555], ["Ga", 0.3332, 0.9992, 0.0557], ["Ga", 0.1676, 0.1678, 0.0562], ["Ga", 0.3343, 0.4998, 0.0559], ["Ga", 0.5005, 0.8331, 0.0563], ["Ga", 0.499, 0.3335, 0.0564], ["Ga", 0.6671, 0.668, 0.0566], ["Ga", 0.832, 0.9997, 0.0559], ["Ga", 0.665, 0.1654, 0.0563], ["Ga", 0.8339, 0.5003, 0.0568], ["Ga", 0.0015, 0.8348, 0.0563], ["Ga", 0.0002, 0.3343, 0.0564], ["N", 0.0, 0.5, 0.0702], ["N", 0.1667, 0.8333, 0.0702], ["N", 0.0, 0.0, 0.0702], ["N", 0.1667, 0.3333, 0.0702], ["N", 0.3333, 0.6667, 0.0702], ["N", 0.3333, 0.1667, 0.0702], ["N", 0.5, 0.5, 0.0702], ["N", 0.6667, 0.8333, 0.0702], ["N", 0.5, 0.0, 0.0702], ["N", 0.6667, 0.3333, 0.0702], ["N", 0.8333, 0.6667, 0.0702], ["N", 0.8333, 0.1667, 0.0702], ["Ga", 0.0, 0.5, 0.1126], ["Ga", 0.1667, 0.8333, 0.1126], ["Ga", 0.0, 0.0, 0.1126], ["Ga", 0.1667, 0.3333, 0.1126], ["Ga", 0.3333, 0.6667, 0.1126], ["Ga", 0.3333, 0.1667, 0.1126], ["Ga", 0.5, 0.5, 0.1126], ["Ga", 0.6667, 0.8333, 0.1126], ["Ga", 0.5, 0.0, 0.1126], ["Ga", 0.6667, 0.3333, 0.1126], ["Ga", 0.8333, 0.6667, 0.1126], ["Ga", 0.8333, 0.1667, 0.1126], ["N", 0.1667, 0.6667, 0.1265], ["N", 0.3333, 1.0, 0.1265], ["N", 0.1667, 0.1667, 0.1265], ["N", 0.3333, 0.5, 0.1265], ["N", 0.5, 0.8333, 0.1265], ["N", 0.5, 0.3333, 0.1265], ["N", 0.6667, 0.6667, 0.1265], ["N", 0.8333, 1.0, 0.1265], ["N", 0.6667, 0.1667, 0.1265], ["N", 0.8333, 0.5, 0.1265], ["N", 0.0, 0.8333, 0.1265], ["N", 1.0, 0.3333, 0.1265], ["Ga", 0.1667, 0.6667, 0.1689], ["Ga", 0.3333, 1.0, 0.1689], ["Ga", 0.1667, 0.1667, 0.1689], ["Ga", 0.3333, 0.5, 0.1689], ["Ga", 0.5, 0.8333, 0.1689], ["Ga", 0.5, 0.3333, 0.1689], ["Ga", 0.6667, 0.6667, 0.1689], ["Ga", 0.8333, 1.0, 0.1689], ["Ga", 0.6667, 0.1667, 0.1689], ["Ga", 0.8333, 0.5, 0.1689], ["Ga", 0.0, 0.8333, 0.1689], ["Ga", 1.0, 0.3333, 0.1689], ["N", 0.0, 0.5, 0.1828], ["N", 0.1667, 0.8333, 0.1828], ["N", 0.0, 0.0, 0.1828], ["N", 0.1667, 0.3333, 0.1828], ["N", 0.3333, 0.6667, 0.1828], ["N", 0.3333, 0.1667, 0.1828], ["N", 0.5, 0.5, 0.1828], ["N", 0.6667, 0.8333, 0.1828], ["N", 0.5, 0.0, 0.1828], ["N", 0.6667, 0.3333, 0.1828], ["N", 0.8333, 0.6667, 0.1828], ["N", 0.8333, 0.1667, 0.1828], ["Ga", 0.0, 0.5, 0.2252], ["Ga", 0.1667, 0.8333, 0.2252], ["Ga", 0.0, 0.0, 0.2252], ["Ga", 0.1667, 0.3333, 0.2252], ["Ga", 0.3333, 0.6667, 0.2252], ["Ga", 0.3333, 0.1667, 0.2252], ["Ga", 0.5, 0.5, 0.2252], ["Ga", 0.6667, 0.8333, 0.2252], ["Ga", 0.5, 0.0, 0.2252], ["Ga", 0.6667, 0.3333, 0.2252], ["Ga", 0.8333, 0.6667, 0.2252], ["Ga", 0.8333, 0.1667, 0.2252], ["N", 0.1667, 0.6667, 0.2391], ["N", 0.3333, 1.0, 0.2391], ["N", 0.1667, 0.1667, 0.2391], ["N", 0.3333, 0.5, 0.2391], ["N", 0.5, 0.8333, 0.2391], ["N", 0.5, 0.3333, 0.2391], ["N", 0.6667, 0.6667, 0.2391], ["N", 0.8333, 1.0, 0.2391], ["N", 0.6667, 0.1667, 0.2391], ["N", 0.8333, 0.5, 0.2391], ["N", 0.0, 0.8333, 0.2391], ["N", 1.0, 0.3333, 0.2391], ["H", 0.3333, 1.0, 0.2612], ["H", 0.1667, 0.1667, 0.2612], ["H", 0.3333, 0.5, 0.2612], ["H", 0.5, 0.8333, 0.2612], ["H", 0.6667, 0.6667, 0.2612], ["H", 0.6667, 0.1667, 0.2612], ["H", 0.8333, 0.5, 0.2612], ["H", 0.0, 0.8333, 0.2612], ["H", 1.0, 0.3333, 0.2612], ["N", 0.1468, 0.504, 0.9038], ["N", 0.6137, 0.0947, 0.8621], ["O", 0.4616, 0.6283, 0.9139], ["N", 0.474, 0.9262, 0.9597], ["O", 0.6633, 0.3699, 0.6476], ["O", 0.0527, 0.0807, 0.7439], ["O", 0.4553, 0.3601, 0.9169], ["Al", 0.1874, 0.0033, 0.6634], ["Al", 0.1473, 0.4947, 0.9434], ["N", 0.7994, 0.657, 0.7464], ["Al", 0.003, 0.6749, 0.944], ["O", 0.8155, 0.0462, 0.8203], ["Al", 0.7322, 0.7085, 0.9424], ["O", 0.7386, 0.363, 0.9114], ["N", 0.9713, 0.5042, 0.7445], ["N", 0.8538, 0.148, 0.6486], ["Al", 0.4135, 0.4719, 0.8952], ["O", 0.2456, 0.0266, 0.7933], ["O", 0.0468, 0.0703, 0.7958], ["Ti", 0.6524, 0.5519, 0.8407], ["Al", 0.6543, 0.5212, 0.6694], ["Al", 0.789, 0.3722, 0.6723], ["Al", 0.2686, 0.7943, 0.6699], ["Al", 0.6833, 0.8629, 0.8094], ["O", 0.7027, 0.8684, 0.6475], ["Ti", 0.609, 0.9334, 0.744], ["O", 0.5626, 0.8462, 0.8386], ["Ti", 0.1557, 0.6513, 0.7343], ["N", 0.0663, 0.0144, 0.8534], ["O", 0.5994, 0.9264, 0.7039], ["O", 0.3395, 0.1523, 0.646], ["O", 0.3248, 0.1233, 0.7406], ["N", 0.8886, 0.8994, 0.6976], ["O", 0.1639, 0.8412, 0.6474], ["Al", 0.7815, 0.0925, 0.8559], ["Ti", 0.3524, 0.9445, 0.9362], ["Al", 0.6138, 0.4262, 0.9377], ["Ti", 0.9043, 0.8914, 0.878], ["Al", 0.8053, 0.4985, 0.7347], ["O", 0.1808, 0.1272, 0.6879], ["O", 0.2856, 0.7965, 0.8567], ["O", 0.8623, 0.6876, 0.9624], ["Ti", 0.4494, 0.3254, 0.7375], ["Al", 0.021, 0.076, 0.7064], ["N", 0.0061, 0.6625, 0.9038], ["Al", 0.8173, 0.3416, 0.9441], ["Al", 0.0672, 0.96, 0.9368], ["O", 0.3067, 0.6254, 0.961], ["Al", 0.1636, 0.7171, 0.8224], ["N", 0.1471, 0.8554, 0.9544], ["N", 0.9897, 0.5047, 0.9571], ["O", 0.7948, 0.6734, 0.6488], ["O", 0.3473, 0.8461, 0.8052], ["Al", 0.3883, 0.9988, 0.7843], ["Ti", 0.4557, 0.5893, 0.7233], ["Al", 0.1989, 0.1188, 0.7672], ["O", 0.5489, 0.8263, 0.782], ["O", 0.3324, 0.7918, 0.9144], ["O", 0.9005, 0.8569, 0.9189], ["O", 0.056, 0.5706, 0.8493], ["Ti", 0.8243, 0.5631, 0.8884], ["N", 0.4576, 0.1058, 0.9128], ["O", 0.1585, 0.6042, 0.7927], ["O", 0.5119, 0.5198, 0.7525], ["Ti", 0.6873, 0.6808, 0.7702], ["O", 0.9515, 0.4325, 0.6528], ["Al", 0.3501, 0.1832, 0.9247], ["O", 0.533, 0.0229, 0.6463], ["O", 0.807, 0.87, 0.7813], ["O", 0.8443, 0.3989, 0.8032], ["Ti", 0.497, 0.1464, 0.6734], ["O", 0.3206, 0.297, 0.7717], ["Al", 0.3602, 0.683, 0.7851], ["O", 0.339, 0.146, 0.9611], ["O", 0.7942, 0.9609, 0.8756], ["Ti", 0.0254, 0.21, 0.82], ["Ti", 0.3296, 0.3162, 0.6756], ["Al", 0.3268, 0.9733, 0.7267], ["O", 0.6753, 0.6886, 0.8145], ["O", 0.5345, 0.137, 0.8019], ["O", 0.5825, 0.5324, 0.9625], ["O", 0.2261, 0.2792, 0.8288], ["O", 0.8402, 0.202, 0.9601], ["O", 0.3999, 0.1906, 0.8628], ["Al", 0.0714, 0.3321, 0.886], ["Ti", 0.6779, 0.0306, 0.6704], ["O", 0.9951, 0.2207, 0.6997], ["Ti", 0.4638, 0.9245, 0.8424], ["O", 0.1801, 0.3267, 0.6488], ["O", 0.7805, 0.0651, 0.7533], ["O", 0.0237, 0.3052, 0.79], ["O", 0.0533, 0.7837, 0.8188], ["Al", 0.0913, 0.9521, 0.8165], ["O", 0.2395, 0.335, 0.8847], ["N", 0.3431, 0.4108, 0.7091], ["O", 0.3345, 0.6505, 0.745], ["O", 0.9698, 0.2021, 0.9102], ["O", 0.4833, 0.46, 0.6503], ["O", 0.0068, 0.0467, 0.9611], ["O", 0.341, 0.7196, 0.6483], ["O", 0.8098, 0.7037, 0.8655], ["O", 0.6491, 0.8011, 0.9574], ["Al", 0.9829, 0.1829, 0.946], ["O", 0.4757, 0.2882, 0.6954], ["O", 0.7079, 0.5803, 0.9159], ["O", 0.545, 0.4102, 0.8102], ["N", 0.7437, 0.4361, 0.8559], ["O", 0.1339, 0.339, 0.9598], ["O", 0.1815, 0.0819, 0.9105], ["O", 0.6757, 0.3428, 0.9626], ["O", 0.174, 0.6674, 0.6964], ["Al", 0.7631, 0.7493, 0.7162], ["Ti", 0.5696, 0.2127, 0.8817], ["Ti", 0.6414, 0.3214, 0.7931], ["Al", 0.8482, 0.8538, 0.6603], ["Al", 0.8929, 0.4132, 0.8414], ["Ti", 0.2325, 0.1792, 0.864], ["O", 0.0183, 0.9707, 0.6448], ["N", 0.3378, 0.9763, 0.6877], ["Al", 0.3692, 0.3982, 0.8038], ["Ti", 0.156, 0.6552, 0.8854], ["O", 0.4626, 0.9847, 0.7504], ["O", 0.7737, 0.4901, 0.6957], ["Ti", 0.4558, 0.7556, 0.9377], ["O", 0.1916, 0.8254, 0.7438], ["O", 0.3775, 0.5553, 0.8028], ["N", 0.6276, 0.3537, 0.7542], ["N", 0.6764, 0.1917, 0.6863], ["O", 0.6379, 0.7698, 0.7378], ["Al", 0.9988, 0.4519, 0.7801], ["N", 0.9484, 0.2769, 0.8529], ["Al", 0.9123, 0.0374, 0.7681], ["O", 0.5121, 0.5125, 0.8635], ["O", 0.6173, 0.6178, 0.6962], ["Ti", 0.0073, 0.292, 0.6653]]}, "definitions": "The barrier for holes is the channel's valence edge less the insulator's, and that for electrons is the insulator's conduction edge less the channel's. By our own rule, the glass's valence edge passes over one filled level for every 20 anions, which in oxides usually puts it 0.2 to 0.7 eV under the highest, and with nitrogen can put it further. Its conduction edge passes over up to as many empty levels that are spread over fewer than ten atoms.", "run_times": ["r²SCAN and HSE06 on the channel's crystal (4 atoms): 11 s on 16 vCPUs (Intel Xeon).", "melt, quench and vibrations of the glass with PET-MAD, 6 runs (115 atoms): 2,244 to 2,670 s each on 4 vCPUs (AMD EPYC).", "r²SCAN relaxation of the glass in the DFT code, 6 runs (115 atoms): 169 to 391 s each on 16 vCPUs (AMD EPYC, Intel Xeon).", "levels of the glass in the DFT code, once with HSE06 and twice with dielectric-dependent PBE0, 6 runs (115 atoms): 301 to 462 s each on 16 vCPUs (AMD EPYC, Intel Xeon).", "melt and quench of the insulator on the channel with PET-MAD, 10 runs (303 atoms): 858 to 2,095 s each on 16 vCPUs (AMD EPYC, Intel Xeon).", "r²SCAN relaxation of the stack in the DFT code, 10 runs (393 atoms): 319 to 737 s each on 16 vCPUs (AMD EPYC, Intel Xeon)."]}